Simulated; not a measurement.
{"formula": "Sr2Rh4GaSn3", "space_group": "P-4m2", "property": "relaxed structure and formation energy", "method": {"name": "r²SCAN", "program": "dft", "known_error": "On alloys and other crystals with few anions or none in our tests, it missed measured formation enthalpies by 0.05 eV per atom and volumes by 1.5% on average. Its competing phases and elements may have used any of our builds. Put on one zero, their energies agreed within 0.13 meV per atom in nine of ten, but about one magnetic run in fifty ended in another state."}, "notes": ["A learned potential took the relaxation's first steps, and DFT finished it. No distortion of lower symmetry was looked for, except any that an order of spins or orbitals brings, so the crystal may be unstable against one.", "The values with spin–orbit coupling rest on a further run, with no atom moved. All the others leave it out.", "The hull is built from a list of measured and predicted phases of these elements, in the same method. Most of those were relaxed by a learned potential and then loosely by DFT, which in a few left the potential's cell as it was.", "In our tests the cohesive energies of 22 transition metals missed by 0.4 eV per atom on average, and a compound carries its elements' errors in proportion.", "The states at the Fermi level are averaged over about 0.1 eV.", "A label such as Rh1 counts that element's sites, in the structure's order.", "The formation energy is relative to fcc Sr (ferromagnetic in r²SCAN, unlike the real metal; the moments lower that metal by about 8 meV per Sr atom), fcc Rh, α-Ga and grey Sn.", "Our list of phases has no other structure of this formula, so none was compared.", "r²SCAN puts grey tin, the reference for Sn, about 0.1 eV per atom too far below white tin, the metal (against the real difference in Mehl et al., arXiv:2010.07168). So a metal's formation energy can be about 0.1 eV too high for each Sn atom, as our fit to measured intermetallics also finds, with a wide scatter. That changes its energy above the hull only where elemental Sn is a competing phase."], "structure": {"cell": {"a": 4.475, "c": 10.711}, "sites": [["Sr", "2g", 0, 0.5, 0.2503], ["Rh", "1a", 0, 0, 0], ["Rh", "1b", 0.5, 0.5, 0], ["Rh", "2g", 0, 0.5, 0.624], ["Ga", "1c", 0.5, 0.5, 0.5], ["Sn", "1d", 0, 0, 0.5], ["Sn", "2g", 0, 0.5, 0.8718]], "relaxed_in": "r²SCAN", "before_relaxation": {"source": "a calculated one from the Alexandria database", "space_group": "P-4m2", "cell": {"a": 4.518, "c": 10.757}, "sites": [["Sr", "2g", 0, 0.5, 0.2488], ["Rh", "1a", 0, 0, 0], ["Rh", "1b", 0.5, 0.5, 0], ["Rh", "2g", 0, 0.5, 0.624], ["Ga", "1c", 0.5, 0.5, 0.5], ["Sn", "1d", 0, 0, 0.5], ["Sn", "2g", 0, 0.5, 0.8713]]}}, "values": {"formation_energy_eV_per_atom": -0.682, "energy_above_hull_meV_per_atom": 21, "cohesive_energy_eV_per_atom": 4.48, "band_gap_eV": 0.0, "states_at_fermi_level_per_eV_per_atom": 0.49, "unenhanced_sommerfeld_coefficient_mJ_per_K2_per_mol_of_atoms": 1.15, "density_g_per_cm3": 7.84, "volume_Å3_per_atom": 21.45, "magnetic_order": "none", "formation_energy_with_spin_orbit_eV_per_atom": -0.679, "band_gap_with_spin_orbit_eV": 0.0, "states_at_fermi_level_with_spin_orbit_per_eV_per_atom": 0.49, "dimensions_of_bonding": 3, "is_polar": false, "nearest_neighbours_Å": {"Rh–Ga": 2.6, "Rh–Sn": 2.6, "Sr–Sn": 3.42}, "neighbours": {"Sr": "6 Sn (4 at 3.42 and 2 at 3.49 Å), 8 Rh (4 at 3.44 and 4 at 3.49 Å) and 2 Ga at 3.49 Å [1 more Sn at 4.05 Å]", "Rh1 and Rh2": "4 Sn at 2.63 Å, 4 Rh at 3.16 Å and 4 Sr at 3.49 Å", "Rh3": "2 Ga at 2.60 Å, 3 Sn (2 at 2.60 and 1 at 2.65 Å) and 4 Sr at 3.44 Å", "Ga": "4 Rh at 2.60 Å, 4 Sn at 3.16 Å and 4 Sr at 3.49 Å [distorted cuboctahedron]", "Sn1": "4 Rh at 2.60 Å, 4 Ga at 3.16 Å and 4 Sr at 3.49 Å", "Sn2": "5 Rh (4 at 2.63 and 1 at 2.65 Å) and 4 Sr at 3.42 Å [1 more Sr at 4.05 Å]"}, "lowest_mixture_of_other_formulas": [{"formula": "Sr3Rh4Sn4", "space_group": "I-43m", "share_of_atoms": 0.55, "formation_energy_eV_per_atom": -0.705, "structure_is_by_analogy": true}, {"formula": "SrRh2Sn2", "space_group": "P4/nmm", "share_of_atoms": 0.25, "formation_energy_eV_per_atom": -0.679, "structure_is_from": "OQMD"}, {"formula": "RhGa", "space_group": "Pm-3m", "share_of_atoms": 0.2, "formation_energy_eV_per_atom": -0.727, "structure_is_from": "the Materials Project"}], "energy_above_that_mixture_meV_per_atom": 21}, "notes_on_the_results": {"notes": ["No lower state came from starting with parallel or opposed spins."]}, "run_times": {"relaxation_and_ground_state": ["The learned potential PET-MAD, first guess at the structure, which DFT may not use (10 atoms): 11 s on 4 vCPUs (AMD EPYC).", "r²SCAN single point, 9 runs: from 12 s (10 atoms, 144 k-points, light settings) to 54 s (20 atoms, 72 k-points, spin-polarised, light settings) on 4 vCPUs (AMD EPYC), summing to 4.2 min.", "r²SCAN single point, 2 runs (20 atoms, 72 k-points, spin-polarised, light settings): 26 to 29 s each on 16 vCPUs (AMD EPYC).", "r²SCAN relaxation (10 atoms, 196 k-points, 5 steps): 13 s on 16 vCPUs (AMD EPYC).", "r²SCAN single point with band energies (10 atoms, 200 k-points, bands at 121 k-points): 15 s on 16 vCPUs (AMD EPYC).", "r²SCAN single point with density of states (10 atoms, 147 k-points, 1,176-point k-mesh for the density of states): 17 s on 16 vCPUs (AMD EPYC).", "r²SCAN+SOC single point with density of states (10 atoms, 147 k-points, 1,176-point k-mesh for the density of states): 59 s on 16 vCPUs (AMD EPYC).", "Together these used 60 vCPU-minutes."]}}